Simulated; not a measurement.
{"series": "A molecule breaks one of a surface atom's bonds (the etchant: HCl; the proton's relay: none; the atom's end groups: (CH₃); the atom's bonds to the solid: 3; the kind of bond: an end group's)", "what_changes": "the surface and its site", "about": "These values are gathered from the members' own records, and the series may have further members that aren't given here. A pair of members is compared in the methods that have both. The methods disagree on it if two put it in opposite orders, each by more than any stated margin, and it's otherwise too close to tell if one is within that margin. Signs are counted likewise. A percentage is null where the mean size is within the margin. Agreement between methods doesn't show that they're right.", "quantities": [{"quantity": "the barrier from the lowest earlier minimum on the surface to the saddle, in eV", "methods_and_checks": ["Plane-wave PAW DFT on slabs in VASP 6.6.1, with no zero-point terms. A learned potential proposed the structures, r²SCAN+rVV10 converged them, and any other method is a single point on those. Where 17 saddles from the same search were set against experiments, mostly for small molecules on silicon and metals, r²SCAN+rVV10's energy from the gas was off by 0.38 eV on average (70% of their mean size), and too low in 16. Against seven measured activation energies of eliminations from silanes, halodisilanes and germanes in the gas, r²SCAN+rVV10 with zero-point terms was off by 0.18 eV on average (8%), and missed our mark on the changes between like reactions (0.28 eV off, or about 100% of their mean size). On those molecules ωB97M-V (7%) and CCSD(T) (5%) met our marks. The highest step of one atom's removal didn't predict the measured activation energies of eight whole etches of Si and SiO₂, and missed our mark. Three of those, all by halogens or their atoms, had a stage for which no path to a stable product was found, and the other five were off by 0.8 eV on average (about 80%). These checks, and any counts of repeated searches, are from calculations in our DFT code, another code. The quickest 26 of 28 steps that were searched afresh in both codes had the same sort of outcome, though in one a search found only a part of the path. Their r²SCAN+rVV10 barriers and other energies differed by a mean 0.018 eV (under 2%), and by at most 0.05 eV but for two reaction energies (0.13 and 0.28 eV), whose searches probably found different products. The other 2 weren't compared. RPBE has no dispersion term, so can put a state that dispersion binds, as it does a large adsorbed molecule, far too high. The methods' agreement is therefore also counted without it. A value “on a cluster” is a hybrid's on the slab, corrected to the named method on a cluster that is cut from it, and so isn't independent of that hybrid's."], "members": [{"member": "Si(111), with one CH₃ on each top Si atom; site 1; (*Si)₃Si(CH₃); bond to CH₃", "note": "Its own record lists a doubt.", "r²SCAN+rVV10": 2.13, "CCSD(T) on a cluster": 2.35, "HSE06-D3(BJ)": 2.19, "rev-vdW-DF2": 2.02, "RPBE": 2.77, "ωB97M-V on a cluster": 2.17}, {"member": "amorphous SiO₂ with 4.1 Si–CH₃ per nm²; site 1; (*O)₃Si(CH₃); bond to CH₃", "note": "Its own record lists a doubt. Its layer is crowded, and the value includes that strain or its relief.", "r²SCAN+rVV10": 1.89, "CCSD(T) on a cluster": 2.23, "HSE06-D3(BJ)": 2.0, "rev-vdW-DF2": 1.88, "RPBE": 2.05, "ωB97M-V on a cluster": 2.12}, {"member": "amorphous SiO₂ with 4.1 Si–CH₃ per nm²; site 3; (*O)₃Si(CH₃); bond to CH₃", "note": "Its own record lists a doubt. Its layer is crowded, and the value includes that strain or its relief.", "r²SCAN+rVV10": 2.16, "CCSD(T) on a cluster": 2.5, "HSE06-D3(BJ)": 2.27, "rev-vdW-DF2": 2.14, "RPBE": 2.19, "ωB97M-V on a cluster": 2.39}, {"member": "α-cristobalite SiO₂(101) with 4.9 Si–CH₃ per nm²; site 1; (*O)₃Si(CH₃); bond to CH₃", "r²SCAN+rVV10": 1.94, "CCSD(T) on a cluster": 2.22, "HSE06-D3(BJ)": 2.03, "rev-vdW-DF2": 1.93, "RPBE": 2.13, "ωB97M-V on a cluster": 2.11}, {"member": "α-cristobalite SiO₂(101) with 4.9 single silanols per nm²; site 1; (*O)₃Si(CH₃); bond to CH₃", "r²SCAN+rVV10": 2.02, "CCSD(T) on a cluster": 2.32, "HSE06-D3(BJ)": 2.11, "rev-vdW-DF2": 2.01, "RPBE": 2.21, "ωB97M-V on a cluster": 2.19}, {"member": "β-Si₃N₄(0001) with 6.0 NH₂ and 6.0 NH per nm²; site 1; (*N)₂(*NH)Si(CH₃); bond to CH₃", "note": "Its own record lists a doubt. Its saddle is very loose, or another motion's. In its adsorbed complex a proton is shared or has passed to a base.", "r²SCAN+rVV10": 1.99, "CCSD(T) on a cluster": 2.1, "HSE06-D3(BJ)": 2.08, "rev-vdW-DF2": 1.9, "RPBE": 1.82, "ωB97M-V on a cluster": 2.03}], "agreement": {"margin": 0.03, "all methods but CCSD(T) on a cluster and RPBE and ωB97M-V on a cluster": {"on_each_member's_sign": {"agree": 6, "disagree": 0}, "on_each_pair's_order": {"agree": 9, "disagree": 0, "too_close_to_tell": 6}}, "all methods": {"on_each_member's_sign": {"agree": 6, "disagree": 0}, "on_each_pair's_order": {"agree": 8, "disagree": 3, "too_close_to_tell": 4}}, "HSE06-D3(BJ) against r²SCAN+rVV10": {"on_each_member's_sign": {"agree": 6, "disagree": 0}, "on_each_pair's_order": {"agree": 12, "disagree": 0, "too_close_to_tell": 3}, "mean_difference": 0.0917, "mean_absolute_difference_as_percent_of_the_mean_size": 4.5, "mean_absolute_difference_in_changes_between_members_as_percent_of_their_mean_size": 15.9}, "rev-vdW-DF2 against r²SCAN+rVV10": {"on_each_member's_sign": {"agree": 6, "disagree": 0}, "on_each_pair's_order": {"agree": 10, "disagree": 0, "too_close_to_tell": 5}, "mean_difference": -0.0417, "mean_absolute_difference_as_percent_of_the_mean_size": 2.1, "mean_absolute_difference_in_changes_between_members_as_percent_of_their_mean_size": 38.5}, "CCSD(T) on a cluster against r²SCAN+rVV10": {"on_each_member's_sign": {"agree": 6, "disagree": 0}, "on_each_pair's_order": {"agree": 9, "disagree": 2, "too_close_to_tell": 4}, "mean_difference": 0.265, "mean_absolute_difference_as_percent_of_the_mean_size": 13.1, "mean_absolute_difference_in_changes_between_members_as_percent_of_their_mean_size": 78.5}, "RPBE against r²SCAN+rVV10": {"on_each_member's_sign": {"agree": 6, "disagree": 0}, "on_each_pair's_order": {"agree": 10, "disagree": 2, "too_close_to_tell": 3}, "mean_difference": 0.173, "mean_absolute_difference_as_percent_of_the_mean_size": 11.4, "mean_absolute_difference_in_changes_between_members_as_percent_of_their_mean_size": 233.8}, "ωB97M-V on a cluster against r²SCAN+rVV10": {"on_each_member's_sign": {"agree": 6, "disagree": 0}, "on_each_pair's_order": {"agree": 9, "disagree": 2, "too_close_to_tell": 4}, "mean_difference": 0.147, "mean_absolute_difference_as_percent_of_the_mean_size": 7.3, "mean_absolute_difference_in_changes_between_members_as_percent_of_their_mean_size": 77.9}}}, {"quantity": "the largest rise on the whole way from the reactants to the products, any desorption included, in eV", "methods_and_checks": ["Plane-wave PAW DFT on slabs in VASP 6.6.1, with no zero-point terms. A learned potential proposed the structures, r²SCAN+rVV10 converged them, and any other method is a single point on those. Where 17 saddles from the same search were set against experiments, mostly for small molecules on silicon and metals, r²SCAN+rVV10's energy from the gas was off by 0.38 eV on average (70% of their mean size), and too low in 16. Against seven measured activation energies of eliminations from silanes, halodisilanes and germanes in the gas, r²SCAN+rVV10 with zero-point terms was off by 0.18 eV on average (8%), and missed our mark on the changes between like reactions (0.28 eV off, or about 100% of their mean size). On those molecules ωB97M-V (7%) and CCSD(T) (5%) met our marks. The highest step of one atom's removal didn't predict the measured activation energies of eight whole etches of Si and SiO₂, and missed our mark. Three of those, all by halogens or their atoms, had a stage for which no path to a stable product was found, and the other five were off by 0.8 eV on average (about 80%). These checks, and any counts of repeated searches, are from calculations in our DFT code, another code. The quickest 26 of 28 steps that were searched afresh in both codes had the same sort of outcome, though in one a search found only a part of the path. Their r²SCAN+rVV10 barriers and other energies differed by a mean 0.018 eV (under 2%), and by at most 0.05 eV but for two reaction energies (0.13 and 0.28 eV), whose searches probably found different products. The other 2 weren't compared. RPBE has no dispersion term, so can put a state that dispersion binds, as it does a large adsorbed molecule, far too high. The methods' agreement is therefore also counted without it. A value “on a cluster” is a hybrid's on the slab, corrected to the named method on a cluster that is cut from it, and so isn't independent of that hybrid's."], "members": [{"member": "Si(111), with one CH₃ on each top Si atom; site 1; (*Si)₃Si(CH₃); bond to CH₃", "note": "Its own record lists a doubt.", "r²SCAN+rVV10": 2.13, "CCSD(T) on a cluster": 2.35, "HSE06-D3(BJ)": 2.19, "rev-vdW-DF2": 2.02, "RPBE": 2.8, "ωB97M-V on a cluster": 2.17}, {"member": "amorphous SiO₂ with 4.1 Si–CH₃ per nm²; site 1; (*O)₃Si(CH₃); bond to CH₃", "note": "Its own record lists a doubt. Its layer is crowded, and the value includes that strain or its relief.", "r²SCAN+rVV10": 1.89, "CCSD(T) on a cluster": 2.23, "HSE06-D3(BJ)": 2.0, "rev-vdW-DF2": 1.88, "RPBE": 2.05, "ωB97M-V on a cluster": 2.12}, {"member": "amorphous SiO₂ with 4.1 Si–CH₃ per nm²; site 3; (*O)₃Si(CH₃); bond to CH₃", "note": "Its own record lists a doubt. Its layer is crowded, and the value includes that strain or its relief.", "r²SCAN+rVV10": 2.16, "CCSD(T) on a cluster": 2.5, "HSE06-D3(BJ)": 2.27, "rev-vdW-DF2": 2.14, "RPBE": 2.19, "ωB97M-V on a cluster": 2.39}, {"member": "α-cristobalite SiO₂(101) with 4.9 Si–CH₃ per nm²; site 1; (*O)₃Si(CH₃); bond to CH₃", "r²SCAN+rVV10": 1.94, "CCSD(T) on a cluster": 2.22, "HSE06-D3(BJ)": 2.03, "rev-vdW-DF2": 1.93, "RPBE": 2.16, "ωB97M-V on a cluster": 2.11}, {"member": "α-cristobalite SiO₂(101) with 4.9 single silanols per nm²; site 1; (*O)₃Si(CH₃); bond to CH₃", "r²SCAN+rVV10": 2.02, "CCSD(T) on a cluster": 2.32, "HSE06-D3(BJ)": 2.11, "rev-vdW-DF2": 2.01, "RPBE": 2.21, "ωB97M-V on a cluster": 2.19}, {"member": "β-Si₃N₄(0001) with 6.0 NH₂ and 6.0 NH per nm²; site 1; (*N)₂(*NH)Si(CH₃); bond to CH₃", "note": "Its own record lists a doubt. Its saddle is very loose, or another motion's. In its adsorbed complex a proton is shared or has passed to a base.", "r²SCAN+rVV10": 1.99, "CCSD(T) on a cluster": 2.1, "HSE06-D3(BJ)": 2.08, "rev-vdW-DF2": 1.9, "RPBE": 1.82, "ωB97M-V on a cluster": 2.03}], "agreement": {"margin": 0.03, "all methods but CCSD(T) on a cluster and RPBE and ωB97M-V on a cluster": {"on_each_member's_sign": {"agree": 6, "disagree": 0}, "on_each_pair's_order": {"agree": 9, "disagree": 0, "too_close_to_tell": 6}}, "all methods": {"on_each_member's_sign": {"agree": 6, "disagree": 0}, "on_each_pair's_order": {"agree": 7, "disagree": 3, "too_close_to_tell": 5}}, "HSE06-D3(BJ) against r²SCAN+rVV10": {"on_each_member's_sign": {"agree": 6, "disagree": 0}, "on_each_pair's_order": {"agree": 12, "disagree": 0, "too_close_to_tell": 3}, "mean_difference": 0.0917, "mean_absolute_difference_as_percent_of_the_mean_size": 4.5, "mean_absolute_difference_in_changes_between_members_as_percent_of_their_mean_size": 15.9}, "rev-vdW-DF2 against r²SCAN+rVV10": {"on_each_member's_sign": {"agree": 6, "disagree": 0}, "on_each_pair's_order": {"agree": 10, "disagree": 0, "too_close_to_tell": 5}, "mean_difference": -0.0417, "mean_absolute_difference_as_percent_of_the_mean_size": 2.1, "mean_absolute_difference_in_changes_between_members_as_percent_of_their_mean_size": 38.5}, "CCSD(T) on a cluster against r²SCAN+rVV10": {"on_each_member's_sign": {"agree": 6, "disagree": 0}, "on_each_pair's_order": {"agree": 9, "disagree": 2, "too_close_to_tell": 4}, "mean_difference": 0.265, "mean_absolute_difference_as_percent_of_the_mean_size": 13.1, "mean_absolute_difference_in_changes_between_members_as_percent_of_their_mean_size": 78.5}, "RPBE against r²SCAN+rVV10": {"on_each_member's_sign": {"agree": 6, "disagree": 0}, "on_each_pair's_order": {"agree": 9, "disagree": 2, "too_close_to_tell": 4}, "mean_difference": 0.183, "mean_absolute_difference_as_percent_of_the_mean_size": 11.9, "mean_absolute_difference_in_changes_between_members_as_percent_of_their_mean_size": 246.2}, "ωB97M-V on a cluster against r²SCAN+rVV10": {"on_each_member's_sign": {"agree": 6, "disagree": 0}, "on_each_pair's_order": {"agree": 9, "disagree": 2, "too_close_to_tell": 4}, "mean_difference": 0.147, "mean_absolute_difference_as_percent_of_the_mean_size": 7.3, "mean_absolute_difference_in_changes_between_members_as_percent_of_their_mean_size": 77.9}}}, {"quantity": "the saddle's energy from the gas, in eV", "methods_and_checks": ["Plane-wave PAW DFT on slabs in VASP 6.6.1, with no zero-point terms. A learned potential proposed the structures, r²SCAN+rVV10 converged them, and any other method is a single point on those. Where 17 saddles from the same search were set against experiments, mostly for small molecules on silicon and metals, r²SCAN+rVV10's energy from the gas was off by 0.38 eV on average (70% of their mean size), and too low in 16. Against seven measured activation energies of eliminations from silanes, halodisilanes and germanes in the gas, r²SCAN+rVV10 with zero-point terms was off by 0.18 eV on average (8%), and missed our mark on the changes between like reactions (0.28 eV off, or about 100% of their mean size). On those molecules ωB97M-V (7%) and CCSD(T) (5%) met our marks. The highest step of one atom's removal didn't predict the measured activation energies of eight whole etches of Si and SiO₂, and missed our mark. Three of those, all by halogens or their atoms, had a stage for which no path to a stable product was found, and the other five were off by 0.8 eV on average (about 80%). These checks, and any counts of repeated searches, are from calculations in our DFT code, another code. The quickest 26 of 28 steps that were searched afresh in both codes had the same sort of outcome, though in one a search found only a part of the path. Their r²SCAN+rVV10 barriers and other energies differed by a mean 0.018 eV (under 2%), and by at most 0.05 eV but for two reaction energies (0.13 and 0.28 eV), whose searches probably found different products. The other 2 weren't compared. RPBE has no dispersion term, so can put a state that dispersion binds, as it does a large adsorbed molecule, far too high. The methods' agreement is therefore also counted without it. A value “on a cluster” is a hybrid's on the slab, corrected to the named method on a cluster that is cut from it, and so isn't independent of that hybrid's."], "members": [{"member": "Si(111), with one CH₃ on each top Si atom; site 1; (*Si)₃Si(CH₃); bond to CH₃", "note": "Its own record lists a doubt.", "r²SCAN+rVV10": 1.98, "CCSD(T) on a cluster": 2.22, "HSE06-D3(BJ)": 2.04, "rev-vdW-DF2": 1.89, "RPBE": 2.8, "ωB97M-V on a cluster": 2.04}, {"member": "amorphous SiO₂ with 4.1 Si–CH₃ per nm²; site 1; (*O)₃Si(CH₃); bond to CH₃", "note": "Its own record lists a doubt. Its layer is crowded, and the value includes that strain or its relief.", "r²SCAN+rVV10": 1.57, "CCSD(T) on a cluster": 1.93, "HSE06-D3(BJ)": 1.67, "rev-vdW-DF2": 1.56, "RPBE": 2.02, "ωB97M-V on a cluster": 1.82}, {"member": "amorphous SiO₂ with 4.1 Si–CH₃ per nm²; site 3; (*O)₃Si(CH₃); bond to CH₃", "note": "Its own record lists a doubt. Its layer is crowded, and the value includes that strain or its relief.", "r²SCAN+rVV10": 1.79, "CCSD(T) on a cluster": 2.14, "HSE06-D3(BJ)": 1.87, "rev-vdW-DF2": 1.77, "RPBE": 2.16, "ωB97M-V on a cluster": 2.02}, {"member": "α-cristobalite SiO₂(101) with 4.9 Si–CH₃ per nm²; site 1; (*O)₃Si(CH₃); bond to CH₃", "r²SCAN+rVV10": 1.61, "CCSD(T) on a cluster": 1.93, "HSE06-D3(BJ)": 1.69, "rev-vdW-DF2": 1.61, "RPBE": 2.16, "ωB97M-V on a cluster": 1.81}, {"member": "α-cristobalite SiO₂(101) with 4.9 single silanols per nm²; site 1; (*O)₃Si(CH₃); bond to CH₃", "r²SCAN+rVV10": 1.54, "CCSD(T) on a cluster": 1.87, "HSE06-D3(BJ)": 1.64, "rev-vdW-DF2": 1.57, "RPBE": 2.1, "ωB97M-V on a cluster": 1.73}, {"member": "β-Si₃N₄(0001) with 6.0 NH₂ and 6.0 NH per nm²; site 1; (*N)₂(*NH)Si(CH₃); bond to CH₃", "note": "Its own record lists a doubt. Its saddle is very loose, or another motion's. In its adsorbed complex a proton is shared or has passed to a base.", "r²SCAN+rVV10": 0.94, "CCSD(T) on a cluster": 1.24, "HSE06-D3(BJ)": 1.02, "rev-vdW-DF2": 0.95, "RPBE": 1.38, "ωB97M-V on a cluster": 1.1}], "agreement": {"margin": 0.03, "all methods but CCSD(T) on a cluster and RPBE and ωB97M-V on a cluster": {"on_each_member's_sign": {"agree": 6, "disagree": 0}, "on_each_pair's_order": {"agree": 13, "disagree": 0, "too_close_to_tell": 2}}, "all methods": {"on_each_member's_sign": {"agree": 6, "disagree": 0}, "on_each_pair's_order": {"agree": 11, "disagree": 1, "too_close_to_tell": 3}}, "HSE06-D3(BJ) against r²SCAN+rVV10": {"on_each_member's_sign": {"agree": 6, "disagree": 0}, "on_each_pair's_order": {"agree": 13, "disagree": 0, "too_close_to_tell": 2}, "mean_difference": 0.0833, "mean_absolute_difference_as_percent_of_the_mean_size": 5.3, "mean_absolute_difference_in_changes_between_members_as_percent_of_their_mean_size": 4.3}, "rev-vdW-DF2 against r²SCAN+rVV10": {"on_each_member's_sign": {"agree": 6, "disagree": 0}, "on_each_pair's_order": {"agree": 14, "disagree": 0, "too_close_to_tell": 1}, "mean_difference": -0.0133, "mean_absolute_difference_as_percent_of_the_mean_size": 1.7, "mean_absolute_difference_in_changes_between_members_as_percent_of_their_mean_size": 11.7}, "CCSD(T) on a cluster against r²SCAN+rVV10": {"on_each_member's_sign": {"agree": 6, "disagree": 0}, "on_each_pair's_order": {"agree": 13, "disagree": 0, "too_close_to_tell": 2}, "mean_difference": 0.317, "mean_absolute_difference_as_percent_of_the_mean_size": 20.1, "mean_absolute_difference_in_changes_between_members_as_percent_of_their_mean_size": 12.7}, "RPBE against r²SCAN+rVV10": {"on_each_member's_sign": {"agree": 6, "disagree": 0}, "on_each_pair's_order": {"agree": 13, "disagree": 0, "too_close_to_tell": 2}, "mean_difference": 0.532, "mean_absolute_difference_as_percent_of_the_mean_size": 33.8, "mean_absolute_difference_in_changes_between_members_as_percent_of_their_mean_size": 45.2}, "ωB97M-V on a cluster against r²SCAN+rVV10": {"on_each_member's_sign": {"agree": 6, "disagree": 0}, "on_each_pair's_order": {"agree": 12, "disagree": 0, "too_close_to_tell": 3}, "mean_difference": 0.182, "mean_absolute_difference_as_percent_of_the_mean_size": 11.6, "mean_absolute_difference_in_changes_between_members_as_percent_of_their_mean_size": 19.5}}}, {"quantity": "the adsorption energy, in eV", "methods_and_checks": ["Plane-wave PAW DFT on slabs in VASP 6.6.1, with no zero-point terms. A learned potential proposed the structures, r²SCAN+rVV10 converged them, and any other method is a single point on those. Where 17 saddles from the same search were set against experiments, mostly for small molecules on silicon and metals, r²SCAN+rVV10's energy from the gas was off by 0.38 eV on average (70% of their mean size), and too low in 16. Against seven measured activation energies of eliminations from silanes, halodisilanes and germanes in the gas, r²SCAN+rVV10 with zero-point terms was off by 0.18 eV on average (8%), and missed our mark on the changes between like reactions (0.28 eV off, or about 100% of their mean size). On those molecules ωB97M-V (7%) and CCSD(T) (5%) met our marks. The highest step of one atom's removal didn't predict the measured activation energies of eight whole etches of Si and SiO₂, and missed our mark. Three of those, all by halogens or their atoms, had a stage for which no path to a stable product was found, and the other five were off by 0.8 eV on average (about 80%). These checks, and any counts of repeated searches, are from calculations in our DFT code, another code. The quickest 26 of 28 steps that were searched afresh in both codes had the same sort of outcome, though in one a search found only a part of the path. Their r²SCAN+rVV10 barriers and other energies differed by a mean 0.018 eV (under 2%), and by at most 0.05 eV but for two reaction energies (0.13 and 0.28 eV), whose searches probably found different products. The other 2 weren't compared. RPBE has no dispersion term, so can put a state that dispersion binds, as it does a large adsorbed molecule, far too high. The methods' agreement is therefore also counted without it. A value “on a cluster” is a hybrid's on the slab, corrected to the named method on a cluster that is cut from it, and so isn't independent of that hybrid's."], "members": [{"member": "Si(111), with one CH₃ on each top Si atom; site 1; (*Si)₃Si(CH₃); bond to CH₃", "note": "Its own record lists a doubt.", "r²SCAN+rVV10": -0.15, "CCSD(T) on a cluster": -0.13, "HSE06-D3(BJ)": -0.15, "rev-vdW-DF2": -0.14, "RPBE": 0.03, "ωB97M-V on a cluster": -0.13}, {"member": "amorphous SiO₂ with 4.1 Si–CH₃ per nm²; site 1; (*O)₃Si(CH₃); bond to CH₃", "note": "Its own record lists a doubt. Its layer is crowded, and the value includes that strain or its relief.", "r²SCAN+rVV10": -0.32, "CCSD(T) on a cluster": -0.29, "HSE06-D3(BJ)": -0.33, "rev-vdW-DF2": -0.31, "RPBE": -0.04, "ωB97M-V on a cluster": -0.31}, {"member": "amorphous SiO₂ with 4.1 Si–CH₃ per nm²; site 3; (*O)₃Si(CH₃); bond to CH₃", "note": "Its own record lists a doubt. Its layer is crowded, and the value includes that strain or its relief.", "r²SCAN+rVV10": -0.37, "CCSD(T) on a cluster": -0.36, "HSE06-D3(BJ)": -0.4, "rev-vdW-DF2": -0.37, "RPBE": -0.03, "ωB97M-V on a cluster": -0.37}, {"member": "α-cristobalite SiO₂(101) with 4.9 Si–CH₃ per nm²; site 1; (*O)₃Si(CH₃); bond to CH₃", "r²SCAN+rVV10": -0.33, "CCSD(T) on a cluster": -0.29, "HSE06-D3(BJ)": -0.34, "rev-vdW-DF2": -0.32, "RPBE": 0.03, "ωB97M-V on a cluster": -0.3}, {"member": "α-cristobalite SiO₂(101) with 4.9 single silanols per nm²; site 1; (*O)₃Si(CH₃); bond to CH₃", "r²SCAN+rVV10": -0.48, "CCSD(T) on a cluster": -0.46, "HSE06-D3(BJ)": -0.47, "rev-vdW-DF2": -0.44, "RPBE": -0.11, "ωB97M-V on a cluster": -0.46}, {"member": "β-Si₃N₄(0001) with 6.0 NH₂ and 6.0 NH per nm²; site 1; (*N)₂(*NH)Si(CH₃); bond to CH₃", "note": "Its own record lists a doubt. In its adsorbed complex a proton is shared or has passed to a base.", "r²SCAN+rVV10": -1.06, "CCSD(T) on a cluster": -0.86, "HSE06-D3(BJ)": -1.05, "rev-vdW-DF2": -0.95, "RPBE": -0.44, "ωB97M-V on a cluster": -0.93}], "agreement": {"margin": 0.03, "all methods but CCSD(T) on a cluster and RPBE and ωB97M-V on a cluster": {"on_each_member's_sign": {"agree": 6, "disagree": 0}, "on_each_pair's_order": {"agree": 14, "disagree": 0, "too_close_to_tell": 1}}, "all methods": {"on_each_member's_sign": {"agree": 3, "disagree": 0, "too_close_to_tell": 3}, "on_each_pair's_order": {"agree": 12, "disagree": 0, "too_close_to_tell": 3}}, "HSE06-D3(BJ) against r²SCAN+rVV10": {"on_each_member's_sign": {"agree": 6, "disagree": 0}, "on_each_pair's_order": {"agree": 14, "disagree": 0, "too_close_to_tell": 1}, "mean_difference": -0.005, "mean_absolute_difference_as_percent_of_the_mean_size": 2.6, "mean_absolute_difference_in_changes_between_members_as_percent_of_their_mean_size": 5.3}, "rev-vdW-DF2 against r²SCAN+rVV10": {"on_each_member's_sign": {"agree": 6, "disagree": 0}, "on_each_pair's_order": {"agree": 14, "disagree": 0, "too_close_to_tell": 1}, "mean_difference": 0.03, "mean_absolute_difference_as_percent_of_the_mean_size": 6.6, "mean_absolute_difference_in_changes_between_members_as_percent_of_their_mean_size": 12.6}, "CCSD(T) on a cluster against r²SCAN+rVV10": {"on_each_member's_sign": {"agree": 6, "disagree": 0}, "on_each_pair's_order": {"agree": 14, "disagree": 0, "too_close_to_tell": 1}, "mean_difference": 0.0533, "mean_absolute_difference_as_percent_of_the_mean_size": 11.8, "mean_absolute_difference_in_changes_between_members_as_percent_of_their_mean_size": 20.1}, "RPBE against r²SCAN+rVV10": {"on_each_member's_sign": {"agree": 3, "disagree": 0, "too_close_to_tell": 3}, "on_each_pair's_order": {"agree": 12, "disagree": 0, "too_close_to_tell": 3}, "mean_difference": 0.358, "mean_absolute_difference_as_percent_of_the_mean_size": 79.3, "mean_absolute_difference_in_changes_between_members_as_percent_of_their_mean_size": 49.1}, "ωB97M-V on a cluster against r²SCAN+rVV10": {"on_each_member's_sign": {"agree": 6, "disagree": 0}, "on_each_pair's_order": {"agree": 14, "disagree": 0, "too_close_to_tell": 1}, "mean_difference": 0.035, "mean_absolute_difference_as_percent_of_the_mean_size": 7.7, "mean_absolute_difference_in_changes_between_members_as_percent_of_their_mean_size": 14.0}}}, {"quantity": "the reaction energy, in eV", "methods_and_checks": ["Plane-wave PAW DFT on slabs in VASP 6.6.1, with no zero-point terms. A learned potential proposed the structures, r²SCAN+rVV10 converged them, and any other method is a single point on those. Where 17 saddles from the same search were set against experiments, mostly for small molecules on silicon and metals, r²SCAN+rVV10's energy from the gas was off by 0.38 eV on average (70% of their mean size), and too low in 16. Against seven measured activation energies of eliminations from silanes, halodisilanes and germanes in the gas, r²SCAN+rVV10 with zero-point terms was off by 0.18 eV on average (8%), and missed our mark on the changes between like reactions (0.28 eV off, or about 100% of their mean size). On those molecules ωB97M-V (7%) and CCSD(T) (5%) met our marks. The highest step of one atom's removal didn't predict the measured activation energies of eight whole etches of Si and SiO₂, and missed our mark. Three of those, all by halogens or their atoms, had a stage for which no path to a stable product was found, and the other five were off by 0.8 eV on average (about 80%). These checks, and any counts of repeated searches, are from calculations in our DFT code, another code. The quickest 26 of 28 steps that were searched afresh in both codes had the same sort of outcome, though in one a search found only a part of the path. Their r²SCAN+rVV10 barriers and other energies differed by a mean 0.018 eV (under 2%), and by at most 0.05 eV but for two reaction energies (0.13 and 0.28 eV), whose searches probably found different products. The other 2 weren't compared. RPBE has no dispersion term, so can put a state that dispersion binds, as it does a large adsorbed molecule, far too high. The methods' agreement is therefore also counted without it. A value “on a cluster” is a hybrid's on the slab, corrected to the named method on a cluster that is cut from it, and so isn't independent of that hybrid's."], "members": [{"member": "Si(111), with one CH₃ on each top Si atom; site 1; (*Si)₃Si(CH₃); bond to CH₃", "note": "Its own record lists a doubt.", "r²SCAN+rVV10": -1.3, "CCSD(T) on a cluster": -1.26, "HSE06-D3(BJ)": -1.28, "rev-vdW-DF2": -1.28, "RPBE": -1.31, "ωB97M-V on a cluster": -1.29}, {"member": "amorphous SiO₂ with 4.1 Si–CH₃ per nm²; site 1; (*O)₃Si(CH₃); bond to CH₃", "note": "Its own record lists a doubt. Its layer is crowded, and the value includes that strain or its relief.", "r²SCAN+rVV10": -1.05, "CCSD(T) on a cluster": -1.02, "HSE06-D3(BJ)": -1.02, "rev-vdW-DF2": -0.99, "RPBE": -1.0, "ωB97M-V on a cluster": -1.02}, {"member": "amorphous SiO₂ with 4.1 Si–CH₃ per nm²; site 3; (*O)₃Si(CH₃); bond to CH₃", "note": "Its own record lists a doubt. Its layer is crowded, and the value includes that strain or its relief.", "r²SCAN+rVV10": -1.02, "CCSD(T) on a cluster": -1.0, "HSE06-D3(BJ)": -0.99, "rev-vdW-DF2": -0.95, "RPBE": -0.96, "ωB97M-V on a cluster": -0.99}, {"member": "α-cristobalite SiO₂(101) with 4.9 Si–CH₃ per nm²; site 1; (*O)₃Si(CH₃); bond to CH₃", "r²SCAN+rVV10": -1.1, "CCSD(T) on a cluster": -1.08, "HSE06-D3(BJ)": -1.07, "rev-vdW-DF2": -1.03, "RPBE": -1.06, "ωB97M-V on a cluster": -1.07}, {"member": "α-cristobalite SiO₂(101) with 4.9 single silanols per nm²; site 1; (*O)₃Si(CH₃); bond to CH₃", "note": "It's to the lowest product found. The path's own is -0.87 eV in r²SCAN+rVV10.", "r²SCAN+rVV10": -0.98, "HSE06-D3(BJ)": -0.94, "rev-vdW-DF2": -0.9, "RPBE": -0.91}, {"member": "β-Si₃N₄(0001) with 6.0 NH₂ and 6.0 NH per nm²; site 1; (*N)₂(*NH)Si(CH₃); bond to CH₃", "note": "Its own record lists a doubt. In its adsorbed complex a proton is shared or has passed to a base.", "r²SCAN+rVV10": -1.3, "CCSD(T) on a cluster": -1.25, "HSE06-D3(BJ)": -1.27, "rev-vdW-DF2": -1.23, "RPBE": -1.26, "ωB97M-V on a cluster": -1.27}], "agreement": {"margin": 0.03, "all methods but CCSD(T) on a cluster and RPBE and ωB97M-V on a cluster": {"on_each_member's_sign": {"agree": 6, "disagree": 0}, "on_each_pair's_order": {"agree": 13, "disagree": 0, "too_close_to_tell": 2}}, "all methods": {"on_each_member's_sign": {"agree": 6, "disagree": 0}, "on_each_pair's_order": {"agree": 13, "disagree": 0, "too_close_to_tell": 2}}, "HSE06-D3(BJ) against r²SCAN+rVV10": {"on_each_member's_sign": {"agree": 6, "disagree": 0}, "on_each_pair's_order": {"agree": 13, "disagree": 0, "too_close_to_tell": 2}, "mean_difference": 0.03, "mean_absolute_difference_as_percent_of_the_mean_size": 2.7, "mean_absolute_difference_in_changes_between_members_as_percent_of_their_mean_size": 4.0}, "rev-vdW-DF2 against r²SCAN+rVV10": {"on_each_member's_sign": {"agree": 6, "disagree": 0}, "on_each_pair's_order": {"agree": 13, "disagree": 0, "too_close_to_tell": 2}, "mean_difference": 0.0617, "mean_absolute_difference_as_percent_of_the_mean_size": 5.5, "mean_absolute_difference_in_changes_between_members_as_percent_of_their_mean_size": 13.3}, "RPBE against r²SCAN+rVV10": {"on_each_member's_sign": {"agree": 6, "disagree": 0}, "on_each_pair's_order": {"agree": 13, "disagree": 0, "too_close_to_tell": 2}, "mean_difference": 0.0417, "mean_absolute_difference_as_percent_of_the_mean_size": 4.0, "mean_absolute_difference_in_changes_between_members_as_percent_of_their_mean_size": 18.9}, "CCSD(T) on a cluster against r²SCAN+rVV10": {"on_each_member's_sign": {"agree": 5, "disagree": 0}, "on_each_pair's_order": {"agree": 8, "disagree": 0, "too_close_to_tell": 2}, "mean_difference": 0.032, "mean_absolute_difference_as_percent_of_the_mean_size": 2.8, "mean_absolute_difference_in_changes_between_members_as_percent_of_their_mean_size": 9.9}, "ωB97M-V on a cluster against r²SCAN+rVV10": {"on_each_member's_sign": {"agree": 5, "disagree": 0}, "on_each_pair's_order": {"agree": 8, "disagree": 0, "too_close_to_tell": 2}, "mean_difference": 0.026, "mean_absolute_difference_as_percent_of_the_mean_size": 2.3, "mean_absolute_difference_in_changes_between_members_as_percent_of_their_mean_size": 4.9}}}]}